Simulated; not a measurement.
{"formula": "Ca3Al2Sb4", "space_group": "Pnnm", "property": "spin–orbit splittings at the band edges", "method": {"name": "r²SCAN with spin–orbit coupling", "program": "dft", "known_error": "In our tests on 11 semiconductors with no atom heavier than tellurium, r²SCAN's split-off energies were typically 5% under the measured ones (in Carrier and Wei, arXiv:cond-mat/0403409), while its gaps are usually too narrow, and its spin splittings have had only one test against measurement (Sakano et al., arXiv:1205.3005)."}, "notes": ["The bands, and so the gap, were made self-consistent with spin–orbit coupling, with no atom moved.", "The crystal has an inversion, which with time reversal keeps every level twofold, so no band's spins are split.", "The remaining notes are on the crystal's structure and ground state.", "The ground state's two gaps alone don't show whether spin–orbit coupling has inverted the bands.", "With spin–orbit coupling a gap in r²SCAN+rVV10 is usually too narrow, unless the bands are inverted, so it needn't be nearer the real one than the gap without."], "caution": "Some of these results are doubtful; see the notes after them.", "structure": {"cell": {"a": 6.927, "b": 16.822, "c": 4.467}, "sites": [["Ca", "2a", 0, 0, 0], ["Ca", "4g", 0.2746, 0.1964, 0], ["Al", "4g", 0.1366, 0.4138, 0], ["Sb", "4g", 0.2385, 0.833, 0], ["Sb", "4g", 0.2437, 0.5679, 0]], "relaxed_in": "r²SCAN+rVV10", "starting_structure": "a calculated one from the Alexandria database"}, "values": {"r²SCAN_gap_without_the_coupling_eV": 0.4, "r²SCAN_gap_with_the_coupling_eV": 0.27, "valence_top_at": "Γ", "conduction_bottom_at": "Γ", "valence_spin_splitting_meV": 0, "valence_spin_splitting_coefficient_α_eV_Å": 0, "conduction_spin_splitting_meV": 0, "conduction_spin_splitting_coefficient_α_eV_Å": 0}, "ground_state": {"method": "r²SCAN+rVV10", "program": "dft", "energy_above_hull_meV_per_atom": 4, "magnetic_order": "none"}, "notes_on_the_results": {"notes": ["In so narrow a gap the coupling may have inverted the bands, which this calculation doesn't check.", "Without the coupling, the valence edge at Γ has three levels within 383 meV. With it, the second pair of levels there lies 262 meV lower than the first, and the third 712 meV lower. The closest fit to one threefold level has a split-off energy of 518 meV. That doesn't count as a value, since levels so far apart may be unrelated, and fit by chance.", "Without the coupling, the conduction edge isn't a threefold level that lies clear of the other bands, so it gets no split-off energy.", "The remaining notes are on the crystal's structure and ground state.", "Learned potentials relaxed some other structures of this formula and put them higher, and DFT didn't calculate them, so one may still be lower.", "In r²SCAN+rVV10, a gap as narrow as this crystal's is often half the real one, or less."]}, "run_times": {"this_property": ["r²SCAN single point, 2 runs (18 atoms): 18 s (24 k-points) and 28 s (84 k-points) on 4 vCPUs (AMD EPYC).", "r²SCAN single point with band energies (18 atoms, 48 k-points, bands at 69 k-points): 21 s on 16 vCPUs (AMD EPYC).", "r²SCAN single point with band energies (18 atoms, 48 k-points, bands at 4 k-points): 27 s on 4 vCPUs (AMD EPYC).", "r²SCAN+SOC single point with band energies (18 atoms, 30 k-points, with a search for the band edges over many further k-points): 36 s on 16 vCPUs (AMD EPYC).", "Together these used 20 vCPU-minutes."]}}